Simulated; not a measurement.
{"formula": "Cu3NbSe4", "space_group": "P-43m", "property": "relaxed structure and ground state", "method": {"name": "LAK", "program": "VASP 6.6.1", "in_general": "The crystal is relaxed with density functional theory in VASP, a plane-wave PAW code, using LAK, a meta-GGA functional, with spin. DFT starts from a learned potential's guess (PET-MAD or PET-OMat) where that lies near the starting structure, and from the starting structure too where the guess goes far. A few collinear magnetic orders are tried wherever a moment survives, and the relaxation keeps the starting symmetry unless such an order lowers it. All this is at 0 K, for perfectly ordered crystals, without zero-point energy, spin–orbit coupling, a Hubbard U or long-range dispersion forces. VASP gives the energies, forces and stresses, and our own optimiser moves the atoms and the cell, with the stress corrected for the finite cutoff."}, "structure": {"cell": {"a": 5.772}, "sites": [["Cu", "3c", 0, 0.5, 0.5], ["Nb", "1b", 0.5, 0.5, 0.5], ["Se", "4e", 0.2537, 0.2537, 0.2537]], "relaxed_in": "LAK", "starting_structure": "a calculated one from the Materials Project", "before_relaxation": {"space_group": "P-43m", "cell": {"a": 5.665}, "sites": [["Cu", "3c", 0, 0.5, 0.5], ["Nb", "1b", 0.5, 0.5, 0.5], ["Se", "4e", 0.2499, 0.2499, 0.2499]]}}, "values": {"volume_Å3_per_atom": 24.04, "density_g_per_cm3": 5.18, "formation_energy_eV_per_atom": -0.644, "band_gap_eV": 1.6, "least_direct_gap_eV": 2.02, "magnetic_order": "none"}, "notes_on_the_results": {"notes": ["Relaxed Cu₃NbSe₄: space group P-43m, 8 atoms in the primitive cell, 24.04 Å³ per atom, 5.18 g/cm³", "Neighbours: Cu has 4 Se at 2.49 Å and 2 Nb at 2.89 Å [CuSe₄ tetrahedron]. Nb has 4 Se at 2.46 Å and 6 Cu at 2.89 Å [NbSe₄ tetrahedron]. Se has 1 Nb at 2.46 Å and 3 Cu at 2.49 Å.", "Formation energy: −0.644 eV per atom, from fcc Cu (space group Fm-3m), bcc Nb (space group Im-3m) and trigonal Se (space group P3_121).", "Magnetism: no moments survive from a start with parallel spins.", "Band gap (LAK): 1.60 eV, indirect, from R to X. The least direct gap is 2.02 eV, at X."]}, "run_times": {"this_calculation": ["VASP, LAK single point, 2 runs (8 atoms): 1.7 min (32 k-points, spin-polarised, light settings) and 1.8 min (5×5×5 k-mesh) on 4 vCPUs (AMD EPYC).", "The learned potential PET-OMat, finite-difference Hessian to precondition DFT's relaxation (8 atoms): 10 s on 4 vCPUs (AMD EPYC).", "VASP, LAK relaxation (8 atoms, 32 k-points, 4 steps): 4.0 min on 4 vCPUs (AMD EPYC).", "VASP, LAK single point with band energies (8 atoms, 54 k-points, bands at 112 k-points): 8.5 min on 4 vCPUs (AMD EPYC).", "Together these used 64 vCPU-minutes."]}}